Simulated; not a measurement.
{"formula": "TaVW2", "space_group": "F-43m", "property": "relaxed structure and formation energy", "method": {"name": "r²SCAN", "program": "dft", "known_error": "On alloys and other crystals with few anions or none in our tests, it missed measured formation enthalpies by 0.05 eV per atom and volumes by 1.5% on average. Its competing phases and elements may have used any of our builds. Put on one zero, their energies agreed within 0.13 meV per atom in nine of ten, but about one magnetic run in fifty ended in another state."}, "notes": ["A learned potential took the relaxation's first steps, and DFT finished it. No distortion of lower symmetry was looked for, except any that an order of spins or orbitals brings, so the crystal may be unstable against one.", "The values with spin–orbit coupling rest on a further run, with no atom moved. All the others leave it out.", "The hull is built from a list of measured and predicted phases of these elements, in the same method. Most of those were relaxed by a learned potential and then loosely by DFT, which in a few left the potential's cell as it was.", "In our tests the cohesive energies of 22 transition metals missed by 0.4 eV per atom on average, and a compound carries its elements' errors in proportion.", "The states at the Fermi level are averaged over about 0.1 eV.", "A label such as W1 counts that element's sites, in the structure's order.", "The formation energy is relative to bcc Ta, bcc V and bcc W.", "Our list of phases has no other structure of this formula, so none was compared."], "values": {"formation_energy_eV_per_atom": -0.07, "energy_above_hull_meV_per_atom": 62, "cohesive_energy_eV_per_atom": 7.21, "band_gap_eV": 0.0, "states_at_fermi_level_per_eV_per_atom": 0.86, "unenhanced_sommerfeld_coefficient_mJ_per_K2_per_mol_of_atoms": 2.03, "density_g_per_cm3": 15.86, "volume_Å3_per_atom": 15.69, "magnetic_order": "none", "formation_energy_with_spin_orbit_eV_per_atom": -0.062, "band_gap_with_spin_orbit_eV": 0.0, "states_at_fermi_level_with_spin_orbit_per_eV_per_atom": 0.89, "dimensions_of_bonding": 3, "is_polar": false, "nearest_neighbours_Å": {"Ta–V": 2.73, "Ta–W": 2.73, "V–W": 2.73}, "neighbours": {"Ta": "4 V at 2.73 Å and 10 W (4 at 2.73 and 6 at 3.15 Å)", "V": "4 Ta at 2.73 Å and 10 W (4 at 2.73 and 6 at 3.15 Å)", "W1": "4 V at 2.73 Å, 4 W at 2.73 Å and 6 Ta at 3.15 Å", "W2": "4 Ta at 2.73 Å, 4 W at 2.73 Å and 6 V at 3.15 Å"}, "lowest_mixture_of_other_formulas": [{"formula": "TaW2", "space_group": "I4/mmm", "share_of_atoms": 0.375, "formation_energy_eV_per_atom": -0.119, "structure_is_from": "OQMD"}, {"formula": "Ta2V3W", "space_group": "R-3m", "share_of_atoms": 0.375, "formation_energy_eV_per_atom": -0.171, "structure_is_from": "Alexandria"}, {"formula": "VW3", "space_group": "Fm-3m", "share_of_atoms": 0.25, "formation_energy_eV_per_atom": -0.092, "structure_is_from": "the Materials Project"}], "energy_above_that_mixture_meV_per_atom": 62}, "structure": {"cell": {"a": 6.309}, "sites": [["Ta", "4a", 0, 0, 0], ["V", "4c", 0.25, 0.25, 0.25], ["W", "4b", 0.5, 0.5, 0.5], ["W", "4d", 0.75, 0.75, 0.75]], "relaxed_in": "r²SCAN", "before_relaxation": {"source": "a calculated one from the Open Quantum Materials Database", "space_group": "F-43m", "cell": {"a": 6.331}, "sites": [["Ta", "4a", 0, 0, 0], ["V", "4c", 0.25, 0.25, 0.25], ["W", "4b", 0.5, 0.5, 0.5], ["W", "4d", 0.75, 0.75, 0.75]]}}, "notes_on_the_results": {"notes": ["No lower state came from starting with parallel or opposed spins."]}, "run_times": {"relaxation_and_ground_state": ["The learned potential PET-OMat, first guess at the structure, which DFT may not use (4 atoms): 12 s on 4 vCPUs (AMD EPYC).", "r²SCAN single point, 14 runs: from 3 s (4 atoms, 8×8×8 k-mesh, light settings) to 14 s (8 atoms, 256 k-points, spin-polarised, light settings) on 4 vCPUs, summing to 99 s.", "r²SCAN relaxation, 2 runs (4 atoms, 4 steps): 14 s (9×9×9 k-mesh) and 22 s (15×15×15 k-mesh) on 4 vCPUs (Intel Xeon).", "r²SCAN single point with band energies (4 atoms, 9×9×9 k-mesh, bands at 132 k-points): 7 s on 4 vCPUs (AMD EPYC).", "r²SCAN single point with density of states (4 atoms, 13×13×13 k-mesh): 10 s on 4 vCPUs (AMD EPYC).", "r²SCAN+SOC single point with density of states (4 atoms, 13×13×13 k-mesh): 13 s on 16 vCPUs (Intel Xeon).", "Together these used 14 vCPU-minutes."]}}